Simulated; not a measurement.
{"formula": "SnTeS4", "space_group": "C2/m", "property": "relaxed structure and formation energy", "method": {"name": "r²SCAN+rVV10", "program": "our DFT code", "known_error": "On layered crystals in our tests, it missed measured formation enthalpies by 0.08 eV per atom and volumes by 1.9% on average. Its competing phases and elements may have used any of our builds. Put on one zero, their energies agreed within 0.13 meV per atom in nine of ten, but about one magnetic run in fifty ended in another state."}, "notes": ["A learned potential took the relaxation's first steps, and DFT finished it. No distortion of lower symmetry was looked for, except any that an order of spins or orbitals brings, so the crystal may be unstable against one.", "The values with spin–orbit coupling rest on a further run, with no atom moved. All the others leave it out. In our tests on six compounds, our DFT code and VASP differed by 0.01 eV per atom on average in the coupling's effect on the formation energy.", "The hull is built from a list of measured and predicted phases of these elements, in the same method. Most of those were relaxed by a learned potential and then loosely by DFT, which in a few left the potential's cell as it was.", "A label such as S1 counts that element's sites, in the structure's order.", "The formation energy is relative to grey Sn, trigonal Te and orthorhombic S₈.", "Our list of phases has no other structure of this formula, so none was compared.", "Without spin–orbit coupling, a narrow gap in r²SCAN+rVV10 of a compound of Sb, Te, Hg or Tl can be too wide as well as too narrow."], "structure": {"cell": {"a": 12.119, "b": 3.724, "c": 6.48, "beta": 100.16}, "sites": [["Sn", "2a", 0, 0, 0], ["Te", "2d", 0, 0.5, 0.5], ["S", "4i", 0.1277, 0, 0.3634], ["S", "4i", 0.3757, 0, 0.1148]], "relaxed_in": "r²SCAN+rVV10", "before_relaxation": {"source": "a calculated one from the Open Quantum Materials Database", "space_group": "P-1", "cell": {"a": 3.755, "b": 6.528, "c": 6.646, "alpha": 98.52, "beta": 104.71, "gamma": 90.09}, "sites": [["Sn", "1a", 0, 0, 0], ["Te", "1e", 0.5, 0.5, 0], ["S", "2i", 0.1076, 0.3593, 0.2408], ["S", "2i", 0.3946, 0.1209, 0.7648]]}}, "values": {"formation_energy_eV_per_atom": -0.204, "energy_above_hull_meV_per_atom": 56, "cohesive_energy_eV_per_atom": 3.25, "band_gap_eV": 0.74, "gap_is_direct": false, "least_direct_gap_eV": 1.27, "density_g_per_cm3": 4.32, "volume_Å3_per_atom": 23.99, "magnetic_order": "none", "formation_energy_with_spin_orbit_eV_per_atom": -0.194, "band_gap_with_spin_orbit_eV": 0.74, "least_direct_gap_with_spin_orbit_eV": 1.23, "dimensions_of_bonding": 2, "is_polar": false, "nearest_neighbours_Å": {"Sn–S": 2.58, "Te–S": 2.67}, "neighbours": {"Sn": "6 S (2 at 2.58 and 4 at 2.59 Å) [SnS₆ octahedron]", "Te": "6 S (4 at 2.67 and 2 at 2.68 Å) [TeS₆ octahedron]", "S1": "1 Sn at 2.58 Å and 2 Te at 2.67 Å", "S2": "2 Sn at 2.59 Å and 1 Te at 2.68 Å"}, "shortest_distances_of_other_pairs_Å": {"Sn–Sn": 3.72}, "lowest_mixture_of_other_formulas": [{"formula": "SnS2", "space_group": "P-3m1", "share_of_atoms": 0.5, "formation_energy_eV_per_atom": -0.521, "structure_is_from": "the Materials Project"}, {"formula": "S", "share_of_atoms": 0.333}, {"formula": "Te", "share_of_atoms": 0.167}], "energy_above_that_mixture_meV_per_atom": 56}, "notes_on_the_results": {"notes": ["The crystal's relaxation began in space group P-1 with 6 atoms in the primitive cell, and ended within 0.03 Å of the higher symmetry of space group C2/m.", "Through its 6 S, Sn shares edges with 2 Sn and 4 Te. Through its 6 S, Te shares edges with 4 Sn and 2 Te.", "The strongest bonds, judged by their lengths, form layers, and the shortest contact between those is S–S at 3.65 Å.", "No moments survive from a start with parallel spins.", "The band gap is indirect, from a point near k = (0.04, 0.14, 0.48) to a point near k = (0, 0.5, 0.5). The least direct gap lies at the zone-boundary point k = (0, 0, 0.5). Here k is in the reciprocal axes of the conventional cell."]}, "run_times": {"relaxation_and_ground_state": ["The learned potential PET-MAD, first guess at the structure, which DFT may not use (6 atoms): 11 s on 4 vCPUs (Intel Xeon).", "Our DFT code, r²SCAN+rVV10 single point, 2 runs (6 atoms): 9 s (80 k-points) and 24 s (72 k-points, spin-polarised) on 4 vCPUs (Intel Xeon).", "Our DFT code, r²SCAN+rVV10 relaxation, 2 runs (6 atoms): 15 s (300 k-points, 4 steps) and 17 s (128 k-points, 8 steps) on 16 vCPUs (Intel Xeon).", "Our DFT code, r²SCAN+rVV10 single point with band energies (6 atoms, 160 k-points, bands at 240 k-points): 9 s on 16 vCPUs (Intel Xeon).", "Our DFT code, r²SCAN+rVV10 single point with band energies, 2 runs (6 atoms, 160 k-points): 16 s (bands at 15 k-points) and 24 s (bands at 39 k-points) on 4 vCPUs (Intel Xeon).", "Our DFT code, r²SCAN+rVV10+SOC single point with band energies (6 atoms, 80 k-points, bands at 11 k-points): 16 s on 16 vCPUs (Intel Xeon).", "Together these used 21 vCPU-minutes."]}}